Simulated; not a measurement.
{"material": "amorphous SiO₂/largely crystalline HfO₂ with an oxide layer of 50% Gd and 50% Ho", "family": "dipole layers between amorphous silica and largely crystalline hafnia", "design": {"dopant": "Ho", "codopant": "Gd", "share": 50}, "added_cations_1e14_per_cm2": {"Gd": 3.63, "Ho": 3.63}, "method": "Learned potentials made this structure. NEP89 quenched the two films, and PET-MAD relaxed them, and then, with every mass set to 25 u, melted the middle of the stack at 5000 K, held it at 3200 K for 4.5 ps, cooled it to 1400 K in 9 ps and then to 100 K, and relaxed it. r²SCAN in VASP at 420 eV (PAW, Γ point, dipole correction) then relaxed it for up to 12 steps, towards 0.12 eV/Å. Atoms tagged 0 stayed where the potentials put them, and those tagged 2 moved as one body. A threshold shift is the vacuum step of a blank, which is the same stack with a layer of HfO₂, less this stack's. The learned potential is poor for open 4f shells, so it melted Y in place of Gd, and only the DFT relaxation tells the two apart. There Gd is trivalent, with its 4f electrons held in the core, so their levels are left out of the gap. The learned potential is poor for open 4f shells, so it melted Y in place of Ho, and only the DFT relaxation tells the two apart. There Ho is trivalent, with its 4f electrons held in the core, so their levels are left out of the gap. Our DFT code has no PAW file of Eu, Gd or Yb with 4f in the core, so VASP calculated these cells. The undoped ones are our DFT code's.", "check_against_measurements": "This method missed its check: for six elements, differences between mean shifts were 0.32 V off, where 0.25 was allowed and predicting no change gives 0.44. That supports a large change's direction, and not its size. The other quantities are unchecked. Measured with Gd alone, in other stacks: about −0.35 V from a cap of unknown dose, though +0.11 V without the gate's silicon overlayer (Caraveo-Frescas et al., Applied Physics Letters, 2012). No measured shift was compared for Ho.", "limits": "There is no silicon channel, gate metal or fixed charge, and the layer was put at the interface by hand. The potentials have no explicit long-range electrostatics. PET-MAD's energies favour large dipoles more than r²SCAN's do, so it probably exaggerates differences between layers. The slab's free faces can set its gap. The melt's height is fixed by an assumed volume for each oxide, which the added thickness mostly repeats.", "note": "This is one small glass. Its step scatters from glass to glass by 0.6 to 1.2 V, depending on the layer, so only the mean of many is a prediction. A state's shares are of its weight inside VASP's PAW spheres, and another division would give other shares.", "caution": "Some of these results are doubtful; see the notes after them.", "zero_of_the_shifts": "The blank only adds HfO₂ to HfO₂, which should shift nothing, yet its vacuum step lies 0.26 ± 0.05 V from that of the stack with no layer, for an unknown cause. So the zero of these shifts is unsure by about that much, and those from the blank were mostly more negative than the measured ones.", "threshold_shift_of_all_cells_V": {"mean": -0.358, "standard_error": 0.07, "cells": 127, "mean_from_the_stack_with_no_layer": -0.099}, "r2SCAN": {"vacuum_step_hafnia_less_silica_eV": -0.197, "slab_gap_eV": 3.845, "highest_filled_state_shares": {"O": 0.87, "Si": 0.0, "Hf": 0.01, "Gd": 0.01, "Ho": 0.11}, "lowest_empty_state_shares": {"O": 0.52, "Si": 0.32, "Hf": 0.02, "Gd": 0.14, "Ho": 0.01}, "threshold_shift_V": -0.754, "largest_force_left_eV_per_angstrom": 0.451, "dopants": {"Gd": {"effective_coordination_number": 4.78, "oxygen_bond_angstrom": 2.237, "share_of_its_oxygens_on_Si": 0.43, "share_of_its_oxygens_on_Hf": 0.52}, "Ho": {"effective_coordination_number": 5.25, "oxygen_bond_angstrom": 2.218, "share_of_its_oxygens_on_Si": 0.28, "share_of_its_oxygens_on_Hf": 0.72}}, "Si_O_Si_bridges": 42, "oxygens_on_one_Si": 12, "O_O_bonds": 0}, "structure_from_the_learned_potentials": {"cell_angstrom": [10.5, 10.5, 29.0], "elements": "O O O O Si O O Si O O O Si O O Si O O Si O O O O O O O O O O Si O Si O Si O O Si O Si O O O O Si O Si O O Si O O Si Si Si O O Si O O O O O Si Si O Si Si O Si Si Si O O O O O O O O O O Hf Hf Hf Hf Hf O Hf O O Hf Hf O O O O O O O O Hf O O O Hf Hf O Hf O O Hf Hf O Hf O O Hf O O O O O O Hf O O Hf Hf Hf O O Hf Hf Hf O Hf O O O O O O O O O Gd O Ho O O O Ho O O Gd Gd O Gd O O O Ho Ho O O", "tags": "01000010101100001000110010110110011101110110101010101000111111100011011021212121222121112212122222112212122111122221211112211211211122221111122111111111111111111111", "positions_angstrom": [[1.927, 1.31, 7.577], [0.611, 5.842, 14.175], [3.949, 4.829, 5.806], [0.362, 1.265, 5.456], [1.901, 1.433, 5.944], [4.692, 8.739, 5.322], [6.516, 6.279, 12.358], [2.369, 4.428, 5.936], [2.059, 1.732, 12.189], [0.579, 6.617, 7.38], [0.71, 6.615, 11.748], [6.62, 7.849, 12.975], [9.398, 4.539, 7.157], [5.057, 4.369, 8.007], [8.849, 8.543, 6.002], [2.846, 0.21, 5.43], [1.103, 2.298, 14.642], [0.757, 1.27, 8.693], [10.086, 7.746, 5.28], [2.122, 8.178, 5.801], [9.568, 10.468, 11.816], [8.221, 4.247, 12.537], [7.41, 8.107, 5.369], [7.438, 3.297, 8.382], [5.408, 2.543, 10.067], [5.612, 6.641, 6.615], [4.909, 8.405, 9.91], [2.788, 8.725, 11.387], [5.364, 5.053, 6.576], [0.867, 4.056, 12.222], [1.435, 5.547, 12.816], [6.166, 9.104, 7.44], [8.04, 3.655, 6.905], [2.994, 3.82, 10.747], [0.172, 5.174, 9.499], [9.649, 9.001, 8.898], [9.86, 1.13, 7.889], [4.977, 1.85, 14.46], [9.237, 5.31, 15.899], [0.923, 2.279, 9.933], [2.357, 2.89, 5.382], [8.358, 9.556, 9.658], [7.566, 5.294, 11.564], [6.804, 4.389, 6.095], [1.734, 2.997, 11.214], [1.598, 4.3, 7.391], [4.584, 0.162, 11.393], [5.981, 8.136, 6.132], [7.078, 0.757, 11.05], [1.528, 5.65, 5.181], [5.609, 0.94, 10.397], [9.491, 1.085, 6.302], [6.076, 3.718, 9.16], [8.904, 10.156, 5.85], [3.611, 9.394, 7.628], [0.962, 7.053, 5.862], [3.006, 5.653, 13.007], [10.358, 7.852, 9.818], [8.666, 6.183, 10.79], [0.493, 10.09, 9.173], [6.449, 4.757, 10.405], [8.163, 10.058, 11.22], [4.326, 9.03, 11.376], [8.875, 8.168, 7.576], [4.966, 9.235, 8.519], [0.256, 5.11, 7.895], [5.099, 8.363, 12.662], [10.218, 6.389, 10.471], [3.306, 9.262, 6.028], [1.962, 1.228, 13.736], [5.337, 0.272, 8.966], [8.444, 2.309, 6.082], [2.403, 6.478, 23.757], [1.375, 0.514, 17.7], [2.399, 1.229, 23.76], [2.366, 0.05, 20.129], [5.901, 8.918, 23.816], [9.366, 5.421, 20.138], [4.148, 1.269, 21.805], [2.076, 8.001, 16.462], [9.402, 5.107, 22.285], [4.151, 2.522, 23.39], [0.652, 7.771, 23.387], [0.689, 1.376, 19.654], [7.65, 7.771, 23.387], [5.912, 0.556, 14.47], [0.568, 6.957, 19.792], [9.12, 7.875, 19.825], [7.65, 1.271, 21.805], [0.652, 2.521, 23.388], [2.489, 9.206, 18.212], [2.402, 8.919, 23.819], [5.897, 5.779, 16.026], [0.653, 3.992, 21.999], [0.647, 1.27, 21.804], [2.402, 3.67, 23.817], [9.4, 6.475, 23.758], [7.648, 6.521, 21.803], [7.596, 8.762, 12.058], [2.304, 4.384, 18.325], [5.9, 6.478, 23.757], [9.402, 3.667, 23.811], [0.584, 5.812, 18.122], [2.404, 10.357, 22.29], [5.827, 9.362, 18.558], [5.901, 1.229, 23.76], [5.901, 5.108, 22.286], [3.34, 1.362, 14.739], [5.879, 7.933, 19.986], [9.135, 9.091, 18.276], [4.046, 1.497, 19.648], [7.651, 9.244, 22.0], [5.901, 10.358, 22.29], [9.402, 8.915, 23.811], [5.902, 3.669, 23.814], [0.619, 6.568, 16.147], [4.149, 6.519, 21.8], [8.888, 2.132, 14.976], [2.527, 7.858, 19.761], [7.521, 10.464, 17.885], [2.324, 2.68, 19.696], [4.151, 3.992, 22.0], [4.151, 7.77, 23.387], [7.698, 2.767, 17.66], [9.669, 2.64, 19.652], [7.652, 2.522, 23.388], [7.699, 6.673, 16.209], [7.514, 6.566, 19.7], [4.151, 9.242, 22.001], [0.804, 3.179, 17.434], [2.014, 1.955, 16.489], [4.228, 6.695, 19.73], [9.403, 10.357, 22.288], [0.655, 9.244, 22.001], [2.402, 5.107, 22.287], [7.651, 3.994, 21.998], [5.842, 0.112, 20.144], [5.875, 5.387, 20.197], [5.584, 2.647, 19.365], [7.317, 7.959, 17.883], [3.473, 2.879, 17.428], [9.402, 1.225, 23.76], [0.65, 6.518, 21.803], [9.514, 0.051, 19.847], [0.855, 9.285, 11.87], [7.13, 7.714, 14.497], [9.685, 3.76, 14.131], [5.584, 2.683, 15.747], [4.167, 0.087, 18.124], [4.086, 5.427, 18.143], [9.359, 4.156, 18.122], [1.47, 10.224, 13.704], [4.335, 8.05, 17.906], [7.646, 1.612, 19.556], [4.563, 4.498, 12.024], [9.518, 7.904, 16.556], [3.911, 6.617, 16.2], [2.337, 5.397, 20.133], [2.243, 5.279, 16.321], [0.573, 8.646, 18.581], [5.791, 3.949, 17.536], [7.348, 1.292, 15.955], [4.872, 2.841, 13.194], [7.581, 5.46, 18.02]]}, "structure_after_r2SCAN": {"cell_angstrom": [10.5, 10.5, 29.0], "elements": "O O O O Si O O Si O O O Si O O Si O O Si O O O O O O O O O O Si O Si O Si O O Si O Si O O O O Si O Si O O Si O O Si Si Si O O Si O O O O O Si Si O Si Si O Si Si Si O O O O O O O O O O Hf Hf Hf Hf Hf O Hf O O Hf Hf O O O O O O O O Hf O O O Hf Hf O Hf O O Hf Hf O Hf O O Hf O O O O O O Hf O O Hf Hf Hf O O Hf Hf Hf O Hf O O O O O O O O O Gd O Ho O O O Ho O O Gd Gd O Gd O O O Ho Ho O O", "tags": "01000010101100001000110010110110011101110110101010101000111111100011011021212121222121112212122222112212122111122221211112211211211122221111122111111111111111111111", "positions_angstrom": [[1.927, 1.31, 7.577], [-0.103, 5.659, 13.997], [3.949, 4.829, 5.806], [0.362, 1.265, 5.456], [1.901, 1.433, 5.944], [4.692, 8.739, 5.322], [6.352, 6.264, 12.305], [2.369, 4.428, 5.936], [1.819, 1.617, 12.03], [0.579, 6.617, 7.38], [0.632, 6.529, 11.71], [6.302, 7.831, 12.91], [9.398, 4.539, 7.157], [5.057, 4.369, 8.007], [8.849, 8.543, 6.002], [2.846, 0.21, 5.43], [0.492, 2.004, 14.352], [0.757, 1.27, 8.693], [10.086, 7.746, 5.28], [2.122, 8.178, 5.801], [9.407, 10.392, 11.848], [7.798, 4.026, 12.481], [7.41, 8.107, 5.369], [7.438, 3.297, 8.382], [5.339, 2.533, 10.012], [5.612, 6.641, 6.615], [4.855, 8.381, 9.875], [2.597, 8.769, 11.109], [5.364, 5.053, 6.576], [0.596, 3.944, 12.154], [1.02, 5.391, 12.879], [6.166, 9.104, 7.44], [8.04, 3.655, 6.905], [2.839, 3.912, 10.875], [0.104, 5.14, 9.487], [9.551, 9.001, 8.92], [9.86, 1.13, 7.889], [4.409, 1.666, 14.283], [8.462, 4.953, 15.646], [0.864, 2.364, 9.835], [2.357, 2.89, 5.382], [8.239, 9.524, 9.676], [7.372, 5.226, 11.548], [6.804, 4.389, 6.095], [1.589, 2.989, 11.19], [1.598, 4.3, 7.391], [4.446, 0.149, 11.31], [5.981, 8.136, 6.132], [6.968, 0.773, 11.078], [1.528, 5.65, 5.181], [5.52, 0.953, 10.39], [9.491, 1.085, 6.302], [6.043, 3.705, 9.15], [8.904, 10.156, 5.85], [3.611, 9.394, 7.628], [0.962, 7.053, 5.862], [2.552, 5.549, 13.346], [10.19, 7.789, 9.822], [8.596, 6.063, 10.912], [0.406, 10.064, 9.195], [6.33, 4.797, 10.33], [7.998, 10.031, 11.24], [4.133, 9.036, 11.251], [8.875, 8.168, 7.576], [4.966, 9.235, 8.519], [0.256, 5.11, 7.895], [4.774, 8.246, 12.52], [10.099, 6.317, 10.463], [3.306, 9.262, 6.028], [1.538, 1.062, 13.527], [5.345, 0.264, 8.952], [8.444, 2.309, 6.082], [1.442, 5.921, 23.452], [0.45, 0.059, 17.443], [1.438, 0.672, 23.455], [1.453, -0.477, 19.845], [4.94, 8.361, 23.511], [8.381, 4.868, 19.842], [3.187, 0.711, 21.501], [1.185, 7.627, 16.208], [8.441, 4.55, 21.981], [3.191, 1.964, 23.085], [-0.308, 7.213, 23.083], [-0.214, 0.844, 19.392], [6.689, 7.214, 23.082], [5.359, 0.389, 14.151], [-0.333, 6.485, 19.534], [8.215, 7.344, 19.564], [6.69, 0.714, 21.5], [-0.309, 1.963, 23.084], [1.574, 8.739, 17.96], [1.441, 8.362, 23.514], [5.096, 5.457, 15.565], [-0.308, 3.435, 21.695], [-0.314, 0.713, 21.499], [1.441, 3.113, 23.512], [8.439, 5.918, 23.453], [6.688, 5.964, 21.498], [7.315, 8.778, 12.064], [1.421, 3.939, 18.022], [4.939, 5.92, 23.453], [8.441, 3.109, 23.506], [-0.327, 5.353, 17.888], [1.443, 9.8, 21.986], [4.902, 8.87, 18.286], [4.94, 0.671, 23.455], [4.94, 4.55, 21.982], [2.805, 1.241, 14.578], [4.956, 7.422, 19.704], [8.22, 8.621, 18.074], [3.112, 0.994, 19.375], [6.69, 8.687, 21.695], [4.94, 9.8, 21.985], [8.441, 8.358, 23.506], [4.941, 3.112, 23.51], [-0.264, 6.215, 15.99], [3.188, 5.961, 21.496], [8.291, 1.903, 15.043], [1.61, 7.341, 19.466], [6.614, 10.002, 17.621], [1.383, 2.146, 19.388], [3.19, 3.435, 21.695], [3.19, 7.212, 23.083], [6.815, 2.357, 17.497], [8.823, 2.125, 19.294], [6.691, 1.964, 23.083], [6.875, 6.273, 15.988], [6.606, 6.054, 19.421], [3.19, 8.685, 21.696], [-0.04, 2.771, 17.062], [1.18, 1.5, 16.265], [3.317, 6.213, 19.44], [8.442, 9.8, 21.983], [-0.306, 8.686, 21.696], [1.441, 4.55, 21.982], [6.69, 3.436, 21.694], [4.875, -0.41, 19.86], [4.951, 4.864, 19.861], [4.649, 2.139, 19.107], [6.416, 7.497, 17.657], [2.609, 2.438, 17.191], [8.441, 0.668, 23.456], [-0.31, 5.961, 21.498], [8.579, -0.467, 19.631], [0.65, 9.069, 11.766], [6.603, 7.657, 14.464], [9.149, 3.43, 14.07], [4.953, 2.37, 15.637], [3.234, -0.377, 17.829], [3.201, 4.984, 17.831], [8.493, 3.671, 17.829], [1.158, 10.033, 13.59], [3.421, 7.597, 17.646], [6.747, 1.119, 19.311], [4.338, 4.627, 12.253], [8.648, 7.494, 16.38], [3.025, 6.183, 15.829], [1.421, 4.879, 19.839], [1.322, 4.864, 16.093], [-0.335, 8.187, 18.357], [4.936, 3.539, 17.424], [6.678, 0.942, 15.794], [4.388, 2.758, 13.097], [6.7, 5.008, 17.697]]}, "notes_on_the_results": {"known_limit": "Where our DFT code holds a lanthanide's 4f shell in the core, it uses pslibrary's PAW files with an added f projector. That projector was set by agreement with VASP, so a repeat in VASP isn't wholly independent. "}, "run_times": ["melt and quench of 2 cells with the learned potential PET-MAD, 64 runs (164 atoms): 2,110 to 5,670 s each on 4 vCPUs (AMD EPYC, Intel Xeon).", "r²SCAN relaxation in VASP, 128 runs (164 atoms): 1,532 to 10,243 s each on 16 vCPUs (AMD EPYC, Intel Xeon).", "HSE06 single point in VASP, 4 runs (164 atoms): 1,679 to 2,540 s each on 16 vCPUs (AMD EPYC, Intel Xeon)."]}